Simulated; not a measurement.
{"material": "monolayer h-BN on RuAl(110)", "family": "monolayer boron nitride on conductors", "design": {"channel": "h-BN", "contact": "RuAl", "face": null}, "system": "monolayer h-BN on RuAl(110)", "channel": "h-BN", "contact": "RuAl", "contact_structure": "B2", "contact_face": "(110)", "method": "One unstrained sheet on a slab of the contact, relaxed in r²SCAN+rVV10 by our DFT code, with 0.1 eV of Gaussian smearing, from a structure that the learned potential PET-MAD had chosen and relaxed. The free sheet's HSE06 band edges, with spin–orbit shifts from r²SCAN in VASP, are placed by the electrostatic potential at the sheet's innermost atoms. The values are the cells' weighted mean.", "check_against_measurements": {"summary": "Against published spectra on nine clean conductors (graphite, and faces of Cu, Ni, Pt, Ir, Rh and Ru, such as those of Fernandez et al.), the hole barriers were all too low, by 0.49 eV on average. The change from one contact to another was 0.40 eV off (root mean square), against 0.93 for predicting no change, or 0.39 against 0.52 without Ni. Rh counts at the upper of its two bands, and Ru at an upper band that was read by eye from a figure of Brugger et al. (2008). With the value that they state, the change is 1.14 eV off, against 1.44. A tenth measured contact gave no result. The other properties, the metallic compounds and the layered conductors but graphite weren't compared. These figures are from single relaxations, with no second start close to the contact.", "properties": {"hole barrier": {"bar": "missed, with an error in a change of 1.14 eV if Ru counts at its source's own value, against a bar of 0.40 and 1.44 for predicting no change, though the least resolved change rests on the 0.40 eV that its upper band gives", "least_change_taken_as_resolved": "0.4 eV"}}}, "known_limit": "A grown sheet's large moiré, with its tightly and loosely bound regions, isn't represented. Free h-BN's calculated conduction edge lies at Γ and near the vacuum level, so it is probably a diffuse state outside the sheet, which a contact would move. It was shifted rigidly all the same. The barrier to the sheet's own band at K is about 0.5 eV higher. The relaxation finds one minimum, from a learned potential's choice, though the sheet may have both a close one and a distant one.", "limits": "This is an ideal, clean and static contact to an undoped sheet, unlike a metal that is evaporated straight onto one. The free sheet's edges are moved rigidly, which leaves out the contact's screening of the gap and the mixing of their states. Barriers read from transistors can be far lower. Only pure Fe, Co and Ni have spin, and no charge density wave is looked for. The sheet can shift one thin slab's work function by up to about 0.3 eV.", "definitions": "The electron barrier is the sheet's conduction edge less the Fermi level, and the hole barrier the Fermi level less its valence edge. The spacing is between the two facing planes of atoms. The work of separation parts the two without letting either relax.", "free_sheet": {"structure": "honeycomb", "lattice_A": [2.499, 2.499], "ionisation_energy_eV": 6.576, "electron_affinity_eV": 0.955}, "values": {"electron_barrier_eV": 2.991, "hole_barrier_eV": 2.63, "work_function_of_slab_underside_eV": 4.814, "vacuum_level_change_on_adding_sheet_eV": -0.754, "rigid_work_of_separation_J_per_m2": 0.391, "spacing_between_outer_planes_A": 3.42}, "cells": [{"contact_thickness": "5 planes", "contact_strains": [0.0285, 0.0077], "area_A2": 64.92, "weight": 0.5, "values": {"electron_barrier_eV": 3.001, "hole_barrier_eV": 2.62, "work_function_of_slab_underside_eV": 4.818, "vacuum_level_change_on_adding_sheet_eV": -0.749, "rigid_work_of_separation_J_per_m2": 0.391, "spacing_between_outer_planes_A": 3.419}, "largest_force_eV_per_A": 0.013, "structure_from_learned_potential": {"cell_A": [[-7.498, 0.0, 0.0], [2.499, -8.658, 0.0], [0.0, 0.0, 25.7]], "symbols": ["B", "N", "B", "N", "B", "N", "B", "N", "B", "N", "B", "N", "B", "N", "B", "N", "B", "N", "B", "N", "B", "N", "B", "N", "Ru", "Ru", "Ru", "Ru", "Ru", "Al", "Al", "Al", "Al", "Al", "Ru", "Ru", "Ru", "Ru", "Ru", "Al", "Al", "Al", "Al", "Al", "Ru", "Ru", "Ru", "Ru", "Ru", "Al", "Al", "Al", "Al", "Al", "Ru", "Ru", "Ru", "Ru", "Ru", "Al", "Al", "Al", "Al", "Al", "Ru", "Ru", "Ru", "Ru", "Ru", "Al", "Al", "Al", "Al", "Al"], "positions_A": [[-3.875, -7.021, 18.634], [-3.877, -5.58, 18.665], [-5.125, -4.859, 18.622], [-5.124, -3.414, 18.611], [-6.376, -2.693, 18.632], [-6.376, -1.251, 18.654], [-1.375, -7.02, 18.651], [-1.375, -5.579, 18.69], [-2.626, -4.857, 18.7], [-2.626, -3.414, 18.697], [-3.874, -2.693, 18.646], [-3.875, -1.25, 18.664], [-5.126, -0.528, 18.667], [-5.125, 0.917, 18.654], [1.123, -7.023, 18.621], [1.123, -5.58, 18.623], [-0.128, -4.858, 18.649], [-0.127, -3.413, 18.659], [-1.377, -2.693, 18.677], [-1.377, -1.25, 18.668], [-2.625, -0.528, 18.648], [-2.625, 0.915, 18.637], [-0.128, -0.531, 18.636], [-0.126, 0.914, 18.615], [0.006, 0.005, 15.289], [-2.493, -1.732, 15.279], [0.007, -5.189, 15.287], [-5.002, -3.469, 15.292], [-2.512, -6.94, 15.282], [-5.0, -6.06, 15.234], [-0.006, -7.787, 15.25], [0.002, -2.592, 15.24], [-4.998, -0.879, 15.238], [-2.503, -4.333, 15.246], [1.25, -6.927, 13.209], [-3.749, 0.0, 13.209], [-1.25, -3.463, 13.209], [-6.249, -1.732, 13.209], [-3.749, -5.195, 13.209], [1.25, -4.329, 13.231], [-1.25, -6.061, 13.231], [-1.25, -0.866, 13.231], [-3.749, -7.792, 13.231], [-3.749, -2.598, 13.231], [0.0, -5.195, 11.14], [-2.499, -6.927, 11.14], [-2.499, -1.732, 11.14], [2.499, -8.658, 11.14], [-4.999, -3.463, 11.14], [0.0, -2.598, 11.138], [-2.499, -4.329, 11.138], [0.0, -7.792, 11.138], [-4.999, -6.061, 11.138], [-4.999, -0.866, 11.138], [-1.25, -3.463, 9.074], [-3.749, -5.195, 9.074], [-1.25, -8.658, 9.074], [1.25, -6.927, 9.074], [-6.249, -1.732, 9.074], [-1.25, -0.866, 9.045], [-3.749, -2.598, 9.045], [-1.25, -6.061, 9.045], [1.25, -4.329, 9.045], [-3.749, -7.792, 9.045], [-2.499, -1.732, 7.0], [-4.999, -3.463, 7.0], [-2.499, -6.927, 7.0], [0.0, -5.195, 7.0], [0.0, 0.0, 7.0], [0.0, -7.792, 7.026], [-4.999, -0.866, 7.026], [-2.499, -4.329, 7.026], [0.0, -2.598, 7.026], [-4.999, -6.061, 7.026]]}, "structure_after_dft": {"cell_A": [[-7.498, 0.0, 0.0], [2.499, -8.658, 0.0], [0.0, 0.0, 25.7]], "symbols": ["B", "N", "B", "N", "B", "N", "B", "N", "B", "N", "B", "N", "B", "N", "B", "N", "B", "N", "B", "N", "B", "N", "B", "N", "Ru", "Ru", "Ru", "Ru", "Ru", "Al", "Al", "Al", "Al", "Al", "Ru", "Ru", "Ru", "Ru", "Ru", "Al", "Al", "Al", "Al", "Al", "Ru", "Ru", "Ru", "Ru", "Ru", "Al", "Al", "Al", "Al", "Al", "Ru", "Ru", "Ru", "Ru", "Ru", "Al", "Al", "Al", "Al", "Al", "Ru", "Ru", "Ru", "Ru", "Ru", "Al", "Al", "Al", "Al", "Al"], "positions_A": [[-3.873, -7.017, 18.643], [-3.873, -5.575, 18.67], [-5.122, -4.855, 18.619], [-5.122, -3.41, 18.58], [-6.373, -2.687, 18.634], [-6.371, -1.245, 18.662], [-1.371, -7.016, 18.682], [-1.373, -5.573, 18.71], [-2.623, -4.854, 18.692], [-2.623, -3.411, 18.698], [-3.87, -2.688, 18.634], [-3.873, -1.245, 18.674], [-5.122, -0.523, 18.657], [-5.121, 0.92, 18.656], [1.125, -7.018, 18.664], [1.125, -5.576, 18.651], [-0.125, -4.852, 18.674], [-0.123, -3.408, 18.688], [-1.373, -2.689, 18.696], [-1.374, -1.247, 18.697], [-2.623, -0.524, 18.687], [-2.622, 0.919, 18.703], [-0.125, -0.526, 18.657], [-0.124, 0.918, 18.642], [0.004, 0.005, 15.282], [-2.498, -1.731, 15.278], [0.001, -5.195, 15.278], [-5.0, -3.464, 15.296], [-2.505, -6.933, 15.282], [-4.998, -6.056, 15.205], [-0.002, -7.792, 15.217], [0.001, -2.597, 15.21], [-4.997, -0.872, 15.205], [-2.5, -4.33, 15.21], [1.25, -6.927, 13.173], [-3.749, 0.0, 13.173], [-1.25, -3.463, 13.173], [-6.249, -1.732, 13.173], [-3.749, -5.195, 13.173], [1.25, -4.329, 13.227], [-1.25, -6.061, 13.227], [-1.25, -0.866, 13.227], [-3.749, -7.792, 13.227], [-3.749, -2.598, 13.227], [0.0, -5.195, 11.136], [-2.499, -6.927, 11.136], [-2.499, -1.732, 11.136], [2.499, -8.658, 11.136], [-4.999, -3.463, 11.136], [0.0, -2.598, 11.127], [-2.499, -4.329, 11.127], [0.0, -7.792, 11.127], [-4.999, -6.061, 11.127], [-4.999, -0.866, 11.127], [-1.25, -3.463, 9.08], [-3.749, -5.195, 9.08], [-1.25, -8.658, 9.08], [1.25, -6.927, 9.08], [-6.249, -1.732, 9.08], [-1.25, -0.866, 9.052], [-3.749, -2.598, 9.052], [-1.25, -6.061, 9.052], [1.25, -4.329, 9.052], [-3.749, -7.792, 9.052], [-2.499, -1.732, 6.999], [-4.999, -3.463, 6.999], [-2.499, -6.927, 6.999], [0.0, -5.195, 6.999], [0.0, 0.0, 6.999], [0.0, -7.792, 7.028], [-4.999, -0.866, 7.028], [-2.499, -4.329, 7.028], [0.0, -2.598, 7.028], [-4.999, -6.061, 7.028]]}}, {"contact_thickness": "6 planes", "contact_strains": [0.0285, 0.0077], "area_A2": 64.92, "weight": 0.5, "values": {"electron_barrier_eV": 2.98, "hole_barrier_eV": 2.641, "work_function_of_slab_underside_eV": 4.809, "vacuum_level_change_on_adding_sheet_eV": -0.759, "rigid_work_of_separation_J_per_m2": 0.39, "spacing_between_outer_planes_A": 3.42}, "largest_force_eV_per_A": 0.006, "structure_from_learned_potential": {"cell_A": [[-7.498, 0.0, 0.0], [2.499, -8.658, 0.0], [0.0, 0.0, 27.774]], "symbols": ["B", "N", "B", "N", "B", "N", "B", "N", "B", "N", "B", "N", "B", "N", "B", "N", "B", "N", "B", "N", "B", "N", "B", "N", "Ru", "Ru", "Ru", "Ru", "Ru", "Al", "Al", "Al", "Al", "Al", "Ru", "Ru", "Ru", "Ru", "Ru", "Al", "Al", "Al", "Al", "Al", "Ru", "Ru", "Ru", "Ru", "Ru", "Al", "Al", "Al", "Al", "Al", "Ru", "Ru", "Ru", "Ru", "Ru", "Al", "Al", "Al", "Al", "Al", "Ru", "Ru", "Ru", "Ru", "Ru", "Al", "Al", "Al", "Al", "Al", "Ru", "Ru", "Ru", "Ru", "Ru", "Al", "Al", "Al", "Al", "Al"], "positions_A": [[-5.124, -14.386, 20.709], [-5.123, -12.94, 20.687], [-6.373, -12.22, 20.7], [-6.373, -10.777, 20.702], [-7.624, -10.054, 20.729], [-7.622, -8.61, 20.739], [-2.624, -14.382, 20.74], [-2.623, -12.938, 20.728], [-3.873, -12.217, 20.704], [-3.874, -10.776, 20.734], [-5.122, -10.056, 20.693], [-5.122, -8.611, 20.68], [-6.374, -7.889, 20.706], [-6.374, -6.447, 20.727], [-0.124, -14.383, 20.728], [-0.123, -12.94, 20.719], [-1.372, -12.217, 20.729], [-1.373, -10.776, 20.769], [-2.623, -10.054, 20.774], [-2.623, -8.61, 20.773], [-3.872, -7.889, 20.718], [-3.873, -6.446, 20.74], [-1.374, -7.889, 20.756], [-1.374, -6.447, 20.747], [-0.002, -0.007, 17.38], [-2.492, -1.725, 17.374], [0.006, -5.19, 17.375], [-5.012, -3.477, 17.369], [-2.492, -6.927, 17.366], [-4.998, -6.075, 17.316], [0.002, -7.786, 17.319], [-0.001, -2.596, 17.312], [-5.002, -0.87, 17.325], [-2.506, -4.324, 17.328], [1.25, -6.927, 15.288], [-3.749, 0.0, 15.288], [-1.25, -3.463, 15.288], [-6.249, -1.732, 15.288], [-3.749, -5.195, 15.288], [1.25, -4.329, 15.322], [-1.25, -6.061, 15.322], [-1.25, -0.866, 15.322], [-3.749, -7.792, 15.322], [-3.749, -2.598, 15.322], [0.0, -5.195, 13.237], [-2.499, -6.927, 13.237], [-2.499, -1.732, 13.237], [2.499, -8.658, 13.237], [-4.999, -3.463, 13.237], [0.0, -2.598, 13.207], [-2.499, -4.329, 13.207], [0.0, -7.792, 13.207], [-4.999, -6.061, 13.207], [-4.999, -0.866, 13.207], [-1.25, -3.463, 11.126], [-3.749, -5.195, 11.126], [-1.25, -8.658, 11.126], [1.25, -6.927, 11.126], [-6.249, -1.732, 11.126], [-1.25, -0.866, 11.156], [-3.749, -2.598, 11.156], [-1.25, -6.061, 11.156], [1.25, -4.329, 11.156], [-3.749, -7.792, 11.156], [-2.499, -1.732, 9.083], [-4.999, -3.463, 9.083], [-2.499, -6.927, 9.083], [0.0, -5.195, 9.083], [0.0, 0.0, 9.083], [0.0, -7.792, 9.039], [-4.999, -0.866, 9.039], [-2.499, -4.329, 9.039], [0.0, -2.598, 9.039], [-4.999, -6.061, 9.039], [-1.25, -8.658, 7.0], [-6.249, -1.732, 7.0], [-3.749, -5.195, 7.0], [-1.25, -3.463, 7.0], [1.25, -6.927, 7.0], [-1.25, -6.061, 7.034], [-3.749, -7.792, 7.034], [-3.749, -2.598, 7.034], [-1.25, -0.866, 7.034], [1.25, -4.329, 7.034]]}, "structure_after_dft": {"cell_A": [[-7.498, 0.0, 0.0], [2.499, -8.658, 0.0], [0.0, 0.0, 27.774]], "symbols": ["B", "N", "B", "N", "B", "N", "B", "N", "B", "N", "B", "N", "B", "N", "B", "N", "B", "N", "B", "N", "B", "N", "B", "N", "Ru", "Ru", "Ru", "Ru", "Ru", "Al", "Al", "Al", "Al", "Al", "Ru", "Ru", "Ru", "Ru", "Ru", "Al", "Al", "Al", "Al", "Al", "Ru", "Ru", "Ru", "Ru", "Ru", "Al", "Al", "Al", "Al", "Al", "Ru", "Ru", "Ru", "Ru", "Ru", "Al", "Al", "Al", "Al", "Al", "Ru", "Ru", "Ru", "Ru", "Ru", "Al", "Al", "Al", "Al", "Al", "Ru", "Ru", "Ru", "Ru", "Ru", "Al", "Al", "Al", "Al", "Al"], "positions_A": [[-5.121, -14.387, 20.744], [-5.12, -12.943, 20.729], [-6.37, -12.221, 20.751], [-6.37, -10.778, 20.738], [-7.62, -10.055, 20.761], [-7.618, -8.611, 20.775], [-2.619, -14.384, 20.744], [-2.618, -12.941, 20.742], [-3.87, -12.22, 20.729], [-3.87, -10.778, 20.756], [-5.119, -10.058, 20.706], [-5.119, -8.613, 20.667], [-6.37, -7.89, 20.721], [-6.368, -6.448, 20.748], [-0.12, -14.385, 20.774], [-0.12, -12.942, 20.789], [-1.368, -12.219, 20.768], [-1.37, -10.776, 20.798], [-2.62, -10.056, 20.779], [-2.62, -8.614, 20.785], [-3.867, -7.89, 20.72], [-3.87, -6.448, 20.76], [-1.37, -7.892, 20.784], [-1.371, -6.45, 20.784], [-0.002, -0.001, 17.382], [-2.498, -1.731, 17.363], [0.004, -5.19, 17.367], [-5.005, -3.47, 17.368], [-2.498, -6.926, 17.363], [-4.996, -6.067, 17.291], [0.0, -7.792, 17.296], [0.0, -2.592, 17.291], [-4.999, -0.867, 17.296], [-2.502, -4.329, 17.304], [1.25, -6.927, 15.262], [-3.749, 0.0, 15.262], [-1.25, -3.463, 15.262], [-6.249, -1.732, 15.262], [-3.749, -5.195, 15.262], [1.25, -4.329, 15.308], [-1.25, -6.061, 15.308], [-1.25, -0.866, 15.308], [-3.749, -7.792, 15.308], [-3.749, -2.598, 15.308], [0.0, -5.195, 13.219], [-2.499, -6.927, 13.219], [-2.499, -1.732, 13.219], [2.499, -8.658, 13.219], [-4.999, -3.463, 13.219], [0.0, -2.598, 13.202], [-2.499, -4.329, 13.202], [0.0, -7.792, 13.202], [-4.999, -6.061, 13.202], [-4.999, -0.866, 13.202], [-1.25, -3.463, 11.126], [-3.749, -5.195, 11.126], [-1.25, -8.658, 11.126], [1.25, -6.927, 11.126], [-6.249, -1.732, 11.126], [-1.25, -0.866, 11.139], [-3.749, -2.598, 11.139], [-1.25, -6.061, 11.139], [1.25, -4.329, 11.139], [-3.749, -7.792, 11.139], [-2.499, -1.732, 9.076], [-4.999, -3.463, 9.076], [-2.499, -6.927, 9.076], [0.0, -5.195, 9.076], [0.0, 0.0, 9.076], [0.0, -7.792, 9.045], [-4.999, -0.866, 9.045], [-2.499, -4.329, 9.045], [0.0, -2.598, 9.045], [-4.999, -6.061, 9.045], [-1.25, -8.658, 6.989], [-6.249, -1.732, 6.989], [-3.749, -5.195, 6.989], [-1.25, -3.463, 6.989], [1.25, -6.927, 6.989], [-1.25, -6.061, 7.025], [-3.749, -7.792, 7.025], [-3.749, -2.598, 7.025], [-1.25, -0.866, 7.025], [1.25, -4.329, 7.025]]}}], "run_times": ["starting structure from the learned potential PET-MAD, 2 runs (74 to 84 atoms): 53 to 61 s each on 16 vCPUs (AMD EPYC).", "r²SCAN+rVV10 relaxation in our DFT code, 2 runs (74 to 84 atoms): 158 to 191 s each on 16 vCPUs (AMD EPYC).", "r²SCAN+rVV10 single point in our DFT code, 2 runs (74 to 84 atoms): 109 to 126 s each on 60 vCPUs (AMD EPYC).", "r²SCAN+rVV10 single points on the whole and its two parts in our DFT code, 2 runs (74 to 84 atoms): 62 to 117 s each on 16 vCPUs (AMD EPYC)."]}